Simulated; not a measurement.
{"formula": "SnRuSbO6", "space_group": "P4_2nm", "property": "refractive index and optical absorption", "method": {"name": "r²SCAN by independent particles, moved to HSE06's gap, without excitons, local fields, phonons or spin–orbit coupling", "program": "dft", "known_error": "We have no test on magnets, and in our tests on 54 other crystals with direct gaps over 1.2 eV, it missed the refractive index measured below the gap by 3% on average."}, "notes": ["Spin–orbit coupling, which is left out, may change the gap and this spectrum.", "The onsets share the error of HSE06's gap. In our one test on a magnet of a 4d or 5d metal HSE06's gap was about 2 eV wider than the measured one, and in 44 magnetic insulators of 3d metals it missed by 0.7 eV on average.", "The remaining notes are on the crystal's structure and ground state.", "The magnetic orders were compared without spin–orbit coupling, which is strong on Ru, and can change which is lowest.", "r²SCAN can choose the wrong magnetic order, or give one to a crystal that really has none."], "caution": "Some of these results are doubtful; see the notes after them.", "structure": {"cell": {"a": 4.674, "c": 9.517}, "sites": [["Sn", "2a", 0, 0, 0], ["Ru", "2a", 0, 0, 0.3327], ["Sb", "2a", 0, 0, 0.6664], ["O", "4c", 0.1898, 0.1898, 0.5029], ["O", "4c", 0.1976, 0.1976, 0.1663], ["O", "4c", 0.1947, 0.1947, 0.8294]], "relaxed_in": "r²SCAN", "starting_structure": "a calculated one from the Alexandria database"}, "values": {"refractive_index_at_long_wavelengths": 2.24, "electronic_permittivity": 5.03, "refractive_index_at_589_nm": 2.45, "refractive_index_at_589_nm_by_polarisation": {"across c": 2.32, "along c": 2.7}, "birefringence_at_long_wavelengths": 0.225, "birefringence_at_589_nm": 0.381, "abbe_number": null, "onset_of_direct_absorption_at_1_per_μm_eV": 2.06, "onset_above_band_gap_eV": 0.46, "onset_of_direct_absorption_at_10_per_μm_eV": 3.22, "direct_absorption_at_589_nm_per_μm": 1.9, "efficiency_of_an_ideal_solar_cell_0.5_μm_thick_by_direct_absorption_percent": 18.8}, "ground_state": {"method": "r²SCAN", "program": "dft", "energy_above_hull_meV_per_atom": 19, "magnetic_order": "antiferromagnetic", "kind_of_order_is_decided_in_this_method": false}, "notes_on_the_results": {"notes": ["Every transition is moved up by 1.24 eV, which makes the least direct gap 1.63 eV, as in HSE06. The band gap in HSE06 is 1.60 eV, and without phonons nothing is absorbed between the two.", "The transition across r²SCAN's least direct gap is forbidden or nearly so: its Kane energy 2|p|²/m is under 0.01 eV. The first transition at that point whose mean Kane energy is 1 eV or more lies 3.06 eV higher.", "Direct absorption that is under 1 per μm, but can still matter in a thick piece, begins at the least direct gap of 1.63 eV.", "The polarisations' onsets lie close together: their spread, from where one reaches 1 per μm to where all do, is 0.05 eV.", "Up to 9 eV, the mean ε₂, smoothed, has 5 peaks, of which the lowest in energy and the most prominent are 0.72 at 2.3 eV, 2.4 at 3.9 eV, 3.3 at 5.3 eV and 5.6 at 8.3 eV.", "Light of 589 nm lies above the direct gap, so the index there is the real part of a complex one, which we haven't tested and which can change fast with the wavelength. The mean index rises by 0.0481 from 656 to 486 nm, for an Abbe number of 30.1, which doesn't count, since the crystal absorbs at or near those wavelengths.", "Sunlight (AM1.5G) offers 25.3 mA/cm² above the band gap of 1.60 eV, of which a film 500 nm thick on a mirror, with no reflection at its front, absorbs 15.8. With only the radiative loss of a perfect absorber with that gap, a film's efficiency would be 18.8%. That is as uncertain as the absorption near the edge.", "The shift exceeds the gap that it corrects, so the strength of the absorption near the edge is uncertain. Where that absorption is strong, the index is uncertain too, even at long wavelengths. In a magnet one shift for all transitions is crude, and those within an ion's own shell, which colour many such crystals, are missing. If p, d or f levels of Sb form a band edge, spin–orbit coupling mixes them, which can brighten a weak or forbidden transition, though not one that parity forbids.", "The order of its spins splits polarisations that the given structure makes alike, so the spread of the onsets is unsure, and the birefringence may owe something to that order.", "HSE06 can hold up moments and open a false gap in a compound of a 4d or 5d metal that is really a metal, as many ruthenates and molybdates are.", "The remaining notes are on the crystal's structure and ground state.", "The magnetic order is undecided, since the lowest states are too close to rank with confidence.", "The gap depends on the order: in r²SCAN and on the same k-points, another state, with a net moment of 1.0 μB per formula unit, has a gap that is 0.15 eV narrower.", "The ground state's band edges weren't searched for again with spin–orbit coupling, so its gap with that may be too wide.", "Without a U, the gap in r²SCAN of a compound with moments on an open d shell can be several times too narrow."]}, "run_times": {"this_property": ["HSE06 single point with band energies (36 atoms, 45 k-points, bands at 7 k-points, spin-polarised): 2.5 min on 32 vCPUs (AMD EPYC).", "r²SCAN single point with independent-particle optics, 2 runs (36 atoms, 96 k-points, spin-polarised): 99 s (1 k-point for the optics, 61 empty bands) and 57 min (116 empty bands) on 16 vCPUs (AMD EPYC).", "Together these used 17 vCPU-hours."]}}